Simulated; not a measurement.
{"material": "amorphous Al₅₆Hf₃₉Ti₅ oxide", "nominal_atomic_percent": {"Al": 20.59, "Hf": 14.34, "O": 63.24, "Ti": 1.84}, "how_its_cells_were_made": "The learned potential PET-MAD-S 1.6 cooled 6 melts of about 99 atoms (starting temperature 3700 to 4300 K) at 82 to 94 K/ps, with its pressure corrected to DFT's, to 45% of their starting temperature, and then to 300 K in a few ps. VASP, in r²SCAN+rVV10 without spin, then relaxed each glass's atoms and volume at 0 K. Springs kept the hot anions from pairing. So fast a quench leaves more disorder than a real glass has, and the composition may really crystallise or unmix.", "cell": "Number 1 of 6. One cell's values scatter about the glass's.", "atoms_in_the_cell": {"Al": 20, "Hf": 14, "O": 62, "Ti": 2}, "structure": {"method": "A learned potential's quench, last relaxed in r²SCAN+rVV10 by our DFT code.", "cubic_cell_side_angstrom": 10.364, "positions_angstrom": {"Al": [[10.09, 1.7, 9.46], [5.02, 2.52, 7.7], [3.77, 5.27, 6.98], [8.84, 3.27, 6.9], [2.58, 6.27, 1.43], [9.03, 10.28, 7.52], [8.15, 3.55, 0.81], [9.17, 10.01, 4.29], [6.18, 4.32, 5.72], [1.04, 0.27, 1.77], [5.81, 1.84, 1.4], [6.44, 10.26, 5.86], [1.18, 3.43, 7.8], [8.09, 6.63, 4.4], [7.18, 5.24, 8.77], [2.19, 5.97, 9.11], [3.64, 10.09, 0.76], [4.31, 6.18, 4.31], [6.2, 7.32, 6.85], [3.78, 3.24, 3.15]], "Hf": [[0.7, 3.72, 1.59], [4.05, 10.14, 7.63], [1.02, 8.78, 9.23], [9.62, 7.74, 2.1], [3.32, 2.97, 9.95], [6.28, 8.7, 2.46], [0.92, 2.3, 4.65], [6.17, 5.52, 2.01], [7.9, 3.03, 3.81], [9.72, 6.59, 7.02], [7.94, 7.92, 9.76], [4.63, 7.42, 10.0], [1.36, 6.08, 4.22], [3.92, 0.5, 3.95]], "O": [[2.76, 0.04, 2.47], [4.38, 5.83, 0.99], [7.26, 4.91, 0.11], [10.13, 4.45, 7.35], [7.88, 9.42, 8.6], [8.98, 1.85, 7.94], [2.91, 3.32, 1.62], [5.72, 9.88, 4.25], [5.28, 6.07, 5.98], [8.08, 6.45, 2.49], [1.89, 10.01, 0.26], [6.64, 2.67, 5.22], [1.87, 4.98, 0.23], [10.08, 8.69, 6.99], [2.89, 5.7, 5.49], [4.68, 3.79, 6.56], [0.09, 0.1, 8.63], [7.33, 4.26, 7.28], [3.03, 6.61, 3.12], [6.64, 3.48, 2.04], [8.63, 6.33, 8.67], [9.14, 3.86, 2.32], [7.48, 1.89, 0.47], [6.25, 6.84, 8.6], [9.82, 6.25, 4.93], [6.41, 7.35, 0.72], [9.91, 7.9, 0.07], [7.31, 4.98, 4.44], [0.78, 6.38, 2.18], [3.78, 6.47, 8.35], [9.89, 0.73, 0.62], [4.33, 1.39, 0.47], [1.18, 4.14, 3.66], [8.36, 8.45, 3.85], [8.19, 10.31, 5.88], [8.45, 1.01, 3.26], [0.95, 6.83, 8.26], [0.33, 0.28, 5.04], [7.78, 7.07, 6.16], [5.56, 8.92, 6.75], [0.8, 1.89, 2.48], [9.36, 2.97, 5.21], [8.09, 8.98, 1.27], [5.66, 1.03, 6.97], [6.37, 0.21, 1.75], [5.71, 7.02, 3.5], [4.94, 1.93, 2.96], [10.35, 9.51, 2.7], [1.36, 2.37, 6.5], [2.96, 2.25, 4.36], [1.37, 2.49, 9.34], [2.55, 4.45, 8.11], [2.3, 9.09, 7.71], [4.76, 4.63, 3.57], [3.6, 1.61, 8.29], [1.46, 8.02, 4.99], [5.1, 3.52, 9.19], [9.69, 3.3, 10.34], [4.37, 9.37, 9.47], [3.12, 10.23, 5.7], [4.49, 8.72, 1.54], [2.5, 7.39, 10.36]], "Ti": [[8.28, 0.49, 1.45], [1.38, 9.37, 6.03]]}}, "density": {"method": "The volume that VASP's r²SCAN+rVV10 gave after the learned potential's quench.", "known_error": "It was 4% from the measured density (root mean square) in 45 oxide glasses and dense films.", "g_per_cm3": 6.16}, "thermal_conductivity": {"method": "Calculated by the harmonic theory of Allen and Feldman, in r²SCAN+rVV10 without spin, by our plane-wave PAW DFT code. That relaxed the cell's atoms again at its volume, to 0.003 eV/Å, and found its force constants by perturbation theory, at 500 eV and Γ. They were interpolated to 4×4×4 wavevectors, with the long-ranged forces of the Born charges. A mode's diffusivity sums its couplings to the others by the heat flux, and we gave that sum's delta function a Gaussian's standard deviation of 1.4 meV, which is four spacings of the lower half of the modes. The modes have Bose–Einstein statistics, and the structure is frozen at every temperature. Anharmonicity, the long free paths of sound waves, any electrons' heat and a film's interfaces are left out.", "known_error": "It usually reads low, and it failed its check on films. For about 55 bulk oxide glasses at room temperature, it gave a median 0.8 of the measured value, and 0.65 to 1.1 for eight in ten. About a quarter of those were measured as diffusivities, which we multiplied by our own heat capacities. For 19 oxide and nitride films the median was 0.8 too, but that range was 0.5 to 1.6, and it predicted the changes between one laboratory's films no better than assuming none. In–Zn and In–Ga–Zn oxides read 0.45 to 0.75, and no oxide of Hf or Zr could be checked. Other temperatures are nearly unchecked, and the cold values can be much lower still, as Si₃N₄'s was at 100 K.", "at_300_k_w_per_m_k": 0.929, "along_x_y_and_z_at_300_k_w_per_m_k": [1.0, 0.859, 0.925], "by_temperature_w_per_m_k": {"100 K": 0.377, "150 K": 0.567, "200 K": 0.722, "250 K": 0.841, "300 K": 0.929, "400 K": 1.04, "500 K": 1.11, "600 K": 1.15}}, "dielectric_response": {"method": "Perturbation theory in r²SCAN+rVV10 by our DFT code, on a shifted 2×2×2 mesh, with the ions' part from the harmonic modes at Γ. One soft mode can dominate that part in a cell.", "known_error": "These weren't themselves checked against measurements. In 356 oxide cells both constants were a median 2% above those of a method in VASP, whose static constant erred by about 25% against measured oxides. That one was 1.6 to 1.8 times too high for five of nine films with much La or Zr, and only 0.4 to 0.6 of the four highest measured constants, those of Nb₂O₅, SrTa₂O₆, LaLuO₃ and a bismuth borate.", "electronic_dielectric_constant": 3.65, "static_dielectric_constant": 13.4, "mean_born_charges_e": {"Al": 2.97, "Hf": 4.77, "O": -2.17, "Ti": 4.23}}, "run_times": ["r²SCAN+rVV10 relaxation, perturbation theory with a field and Allen–Feldman sums in our DFT code (98 atoms): 519 s on 16 vCPUs (AMD EPYC)."]}